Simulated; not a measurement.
{"formula": "Cr2Se2BrCl", "space_group": "Pmm2", "property": "refractive index and optical absorption", "method": {"name": "r²SCAN+rVV10 by independent particles, moved to HSE06's gap, without excitons, local fields, phonons or spin–orbit coupling", "program": "dft", "known_error": "We have no test on magnets, and in our tests on 54 other crystals with direct gaps over 1.2 eV, it missed the refractive index measured below the gap by 3% on average."}, "notes": ["In a magnet one shift for all transitions is crude, and those within an ion's own shell, which colour many such crystals, are missing. Local fields would lower the index and the absorption most for light polarised perpendicular to its layers. In our tests on four layered semiconductors, that index less the one within the layers was 0.2 to 0.6 too high, so a large birefringence may be half the real one, and a small one many times too small or of the wrong sign.", "HSE06 can hold up moments and open a false gap in a compound that is really a metal, as many with one d electron or a mixed valence are.", "The onsets share the error of HSE06's gap. In our tests on 44 magnetic insulators of 3d metals, HSE06 missed the measured gap, mostly an edge of absorption, by 0.7 eV on average, and was usually too wide.", "Coordinates of k are in the reciprocal axes of the conventional cell.", "The remaining notes are on the crystal's structure and ground state.", "Without a U, the gap in r²SCAN+rVV10 of a compound with moments on an open d shell can be several times too narrow.", "r²SCAN+rVV10 can choose the wrong magnetic order, or give one to a crystal that really has none."], "caution": "Some of these results are doubtful; see the notes after them.", "structure": {"cell": {"a": 3.565, "b": 5.037, "c": 7.513}, "sites": [["Cr", "1a", 0, 0, 0], ["Cr", "1d", 0.5, 0.5, 0.2851], ["Se", "1b", 0, 0.5, 0.0516], ["Se", "1c", 0.5, 0, 0.2344], ["Br", "1b", 0, 0.5, 0.5192], ["Cl", "1c", 0.5, 0, 0.7893]], "relaxed_in": "r²SCAN+rVV10", "starting_structure": "a calculated one, made by putting other elements into a structure from the Materials Project or the Crystallography Open Database and relaxing it with the learned potential PET-OMat"}, "values": {"refractive_index_at_long_wavelengths": 2.98, "electronic_permittivity": 9.17, "refractive_index_at_589_nm": 2.54, "refractive_index_at_589_nm_by_polarisation": {"along a": 3.08, "along b": 1.77, "along c": 2.78}, "birefringence_at_long_wavelengths": 1.224, "birefringence_at_589_nm": 1.312, "abbe_number": null, "onset_of_direct_absorption_at_1_per_μm_eV": 1.13, "onset_above_band_gap_eV": 0.06, "onset_of_direct_absorption_at_10_per_μm_eV": 1.36, "direct_absorption_at_589_nm_per_μm": 13, "efficiency_of_an_ideal_solar_cell_0.5_μm_thick_by_direct_absorption_percent": 31.0}, "ground_state": {"method": "r²SCAN+rVV10", "program": "dft", "energy_above_hull_meV_per_atom": 17, "magnetic_order": "ferromagnetic", "kind_of_order_is_decided_in_this_method": false}, "notes_on_the_results": {"notes": ["Every transition is moved up by 0.50 eV, which makes the least direct gap 1.13 eV, as in HSE06. The band gap in HSE06 is 1.07 eV, and without a phonon or the flip of a spin nothing is absorbed between the two.", "The transition across r²SCAN+rVV10's least direct gap, at a point near k = (0, 0, 0.21), is allowed: its Kane energy 2|p|²/m is 1.28 eV, as a mean over polarisations (0.00 along a, 3.8 along b and 0.00 along c).", "Some polarisation reaches 1 per μm at 1.13 eV, and at 1.97 eV all of them do, a spread of 0.84 eV. By axis, it is first reached at 1.53 eV along a, 1.13 eV along b and 1.97 eV along c.", "Up to 8 eV, the mean ε₂, smoothed by 0.1 eV, has peaks of 7.7 at 1.5 eV, 8.1 at 4.0 eV and 5.4 at 5.9 eV.", "Light of 589 nm lies above the direct gap, so the index there is the real part of a complex one, which we haven't tested and which can change fast with the wavelength. The mean index rises by 0.2310 from 656 to 486 nm, for an Abbe number of 6.7, which doesn't count, since the crystal absorbs at or near those wavelengths.", "The mean indices, the absorption, its onsets and the efficiency are from n and k averaged over the three principal polarisations, whose permittivities are the eigenvalues of the complex tensor. The electronic permittivity is the mean of those eigenvalues in the static limit, and so needn't be the mean index squared. At 589 nm the three polarisations have indices of 1.77, 2.78 and 3.08, and coefficients 4πk/λ of 36, 1.4 and 2.8 per μm. Where the polarisations differ much, a real film or powder can be far from their mean, depending on its grains' size and orientation.", "Sunlight (AM1.5G) offers 44.8 mA/cm² above the band gap of 1.07 eV, of which a film 500 nm thick on a mirror, with no reflection at its front, absorbs 43.3 by direct transitions. With only the radiative loss of a perfect absorber with that gap, a film's efficiency would be 31.0%.", "The remaining notes are on the crystal's structure and ground state.", "Another structure of this formula, one from our own calculations in space group P3m1, lies 16 meV per atom below the crystal.", "The magnetic order is undecided, since the lowest states are too close to rank with confidence.", "The gap depends on the order: in r²SCAN+rVV10 and on the same k-points, another state, with opposed spins and no net moment, has a gap that is 0.06 eV wider."]}, "run_times": {"this_property": ["HSE06 single point with band energies (6 atoms, 64 k-points, bands at 7 k-points, spin-polarised): 17 s on 16 vCPUs (AMD EPYC).", "r²SCAN+rVV10 single point with independent-particle optics (6 atoms, 288 k-points, 144-point k-mesh for the optics, 76 bands, k·p interpolation between the k-points, spin-polarised): 1.8 min on 4 vCPUs (Intel Xeon).", "r²SCAN+rVV10 single point with independent-particle optics (6 atoms, 288 k-points, 1 k-point for the optics, 20 empty bands, spin-polarised): 2.1 min on 4 vCPUs (Intel Xeon).", "Together these used 20 vCPU-minutes."]}}